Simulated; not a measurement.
{"formula": "RbNaO", "space_group": "P4/nmm", "property": "surface energy and band edges", "of": {"face": "(1 0 0)", "termination": "half a plane of RbNaO, with RbNaO at 2.03 Å beneath it as cut"}, "method": {"name": "r²SCAN on a slab, with HSE06 for the band edges that are marked so", "program": "dft", "known_error": "In our tests on ten faces, ionisation energies were on average 0.4 eV off in HSE06 and 0.8 in r²SCAN, and up to 1.1 and 1.7 too low (MgO), and seven faces' affinities 0.3 and 0.4 eV off on average, and up to 0.9 and 1.2; the surface energy is untested."}, "notes": ["The band edges are the crystal's own, and leave out the face's states in the gap.", "The cut leaves half of one plane on each side, and a face that ends in a whole plane can have very different values.", "The cut breaks 15.2 Rb–O (3.05 Å) and 7.6 Na–O (2.38 Å) bonds per nm², for the two new faces together.", "The slab is bare and stoichiometric. A learned potential (PET-OMat) chose its cut and starting positions, from which r²SCAN relaxed it, with its middle held. A reconstruction may have been missed.", "The remaining notes are on the crystal's structure and ground state.", "The gap in r²SCAN is typically 20 to 30% too narrow, by our tests."], "caution": "Some of these results are doubtful; see the notes after them.", "values": {"surface_energy_J_per_m2": 0.48, "ionisation_energy_eV": 2.32, "electron_affinity_eV": -0.6, "ionisation_energy_hse06_eV": 2.8, "electron_affinity_hse06_eV": -0.88, "gap_at_face_eV": 1.12, "filled_surface_states_above_valence_top_eV": 0.14, "empty_surface_states_below_conduction_bottom_eV": 1.66, "tensile_surface_stress_averaged_over_directions_N_per_m": 0.7, "outer_atoms_move_out_from_slab_middle_A": {"Rb": 0.04, "O": -0.12, "Na": 0.45}}, "structure": {"origin_choice": 2, "cell": {"a": 4.05, "c": 6.498}, "sites": [["Rb", "2c", 0.25, 0.25, 0.357], ["Na", "2a", 0.75, 0.25, 0], ["O", "2c", 0.25, 0.25, 0.8063]], "relaxed_in": "r²SCAN", "starting_structure": "a calculated one from the Materials Project", "slab": {"atoms": 72, "thickness_A": 24.3, "surface_cell": {"a": 4.05, "b": 13.0, "gamma": 90.0}}}, "ground_state": {"method": "r²SCAN", "program": "dft", "energy_above_hull_meV_per_atom": 0, "magnetic_order": "none"}, "notes_on_the_results": {"notes": ["The lowest of the face's empty states lies only 1.05 eV under the vacuum level, and so may reach well outside the face.", "Another cut of this face gives 0.45 J/m².", "The remaining notes are on the crystal's structure and ground state.", "Learned potentials relaxed some other structures of this formula and put them higher, and DFT didn't calculate them, so one may still be lower."]}, "run_times": {"this_property": ["The learned potential PET-OMat, first guess at the structure, which DFT may not use (6 atoms): 15 s on 4 vCPUs (Intel Xeon).", "The learned potential PET-OMat, screening and relaxations of candidate slabs, 3 runs (at most 128 atoms): from 47 s (1 face) to 3.6 min (12 faces) on 16 vCPUs, summing to 5.4 min.", "r²SCAN relaxation in a fixed cell (12 atoms, 16 k-points, cell with vacuum, 5 steps): 6 s on 4 vCPUs (AMD EPYC 9R45).", "r²SCAN single point, 2 runs: 5 s (6 atoms, 294 k-points) and 9 s (12 atoms, 49 k-points, cell with vacuum) on 4 vCPUs (Intel Xeon).", "r²SCAN relaxation in a fixed cell, 7 runs (cell with vacuum): from 12 s (18 atoms, 36 k-points, 2 steps) to 8.3 min (48 atoms, 8 k-points, 8 steps) on 16 vCPUs (Intel Xeon), summing to 16 min.", "r²SCAN single point, 10 runs: from 5 s (6 atoms, 120 k-points) to 92 s (30 atoms, 15 k-points, cell with vacuum) on 4 vCPUs (Intel Xeon), summing to 4.7 min.", "r²SCAN single point, 4 runs (cell with vacuum): from 24 s (48 atoms, 10 k-points) to 35 s (72 atoms, 10 k-points) on 16 vCPUs (Intel Xeon), summing to 1.9 min.", "r²SCAN single point with band energies, 4 runs (cell with vacuum): from 20 s (18 atoms, 49 k-points, bands at 23 k-points) to 2.6 min (72 atoms, 10 k-points, bands at 21 k-points) on 16 vCPUs (Intel Xeon), summing to 4.8 min.", "r²SCAN single point with band energies, 2 runs (6 atoms, bands at 1 k-point): 3 s (108 k-points) and 3 s (64 k-points) on 4 vCPUs (Intel Xeon).", "HSE06 single point with band energies (6 atoms, 108 k-points, bands at 3 k-points): 24 s on 16 vCPUs (Intel Xeon).", "HSE06 single point, 4 runs (cell with vacuum): from 14 s (24 atoms, 6 k-points) to 47 s (48 atoms, 3 k-points) on 16 vCPUs (Intel Xeon), summing to 1.8 min.", "Together these used 8.5 vCPU-hours.", "These runs were for 4 cuts of its faces together."]}}